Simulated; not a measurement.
{"formula": "ScMg6Ag", "space_group": "P-6m2", "property": "optical response and colour of a metal", "method": {"name": "r²SCAN", "program": "dft", "known_error": "In our tests on 21 metals, its reflectance near 633 nm missed the measured one by 4 percentage points in the median, but by 19 to 28 in copper, TiN and AuAl₂, and in an earlier test by 38 in VN."}, "notes": ["The spectrum is that of independent particles, without local fields or spin–orbit coupling. The free electrons' damping isn't calculated, but taken as 0.1 eV. The transitions between bands are smeared by 0.1 eV, and their lifetimes, which would smooth peaks and dips, are left out.", "A reflectance is a flat surface's at normal incidence, and the colour is that of its mirror reflection in daylight. They and ε are means over polarisations. The film is free-standing and has that mean ε, and the sunlight is AM1.5G. The sphere is far smaller than the wavelength, and a value for a range is a mean over photon energy.", "The lowest plasmon is taken as the first energy at which ε₁ rises through zero with an ε₂ under 2, or under 5 if that zero is sharp. The strongest peak of energy loss can lie far higher. Over 8 eV ε₁ often grazes zero, so the plasmon can be many eV wide, and another zero could have counted. Its energy hasn't been tested against measurement."], "structure": {"cell": {"a": 6.348, "c": 4.987}, "sites": [["Sc", "1a", 0, 0, 0], ["Mg", "3j", 0.499, 0.501, 0], ["Mg", "3k", 0.8336, 0.1664, 0.5], ["Ag", "1d", "1/3", "2/3", 0.5]], "relaxed_in": "r²SCAN", "starting_structure": "a calculated one from the Open Quantum Materials Database"}, "values": {"unscreened_plasma_energy_of_free_electrons_eV": 3.62, "polarisation_of_plasmon_and_onset": "none, as they are those of the mean ε", "lowest_plasmon_eV": 11.1, "interband_onset_eV": null, "reflectance_percent": {"450 nm": 69, "550 nm": 71, "633 nm": 71, "650 nm": 72}, "permittivity_at_633_nm": {"ε1": -15, "ε2": 17}, "interband_ε2": {"0.5 eV": 199, "0.75 eV": 87, "1 eV": 52, "1.25 eV": 32, "1.5 eV": 27, "2 eV": 17, "3 eV": 8.4, "5 eV": 2.1}, "plasmonic_quality_−ε1/ε2_at_633_nm": 0.85, "colour_CIELAB": {"L*": 87, "a*": -1, "b*": 1, "C*": 2}, "sunlight_absorbed_by_an_opaque_piece_percent": 25, "daylight_through_a_10_nm_film_percent": 23, "width_of_hyperbolic_range_eV": 0.0, "absorption_of_a_small_sphere_in_water_um2_per_um3": {"400 to 700 nm": 16, "700 to 1350 nm": 3.2}, "mean_interband_ε2_from_800_to_2500_nm": 66}, "ground_state": {"method": "r²SCAN", "program": "dft", "energy_above_hull_meV_per_atom": 84, "magnetic_order": "none"}, "notes_on_the_results": {"notes": ["The mean ε₁ first rises through zero at 0.29 eV, but with an ε₂ of 193 that is too damped to count as a plasmon. The lowest zero that is sharp, or has little loss, is the plasmon at 11.10 eV.", "The mean ε₂ of the transitions between bands is already over 1 at 0.3 eV, the lowest energy that is looked at, so no onset is given. A clear window, in which it stays under 1 just above the plasmon, is looked for only where the plasmon lies under 5 eV.", "The absorption of a small sphere of it in water has no strong, clear peak between 0.5 and 5 eV, but rises to 213 μm² per μm³ by 5 eV. The sphere's plasmon needs ε₁ near −3.5 and a small ε₂.", "From 0.3 eV, the lowest energy that is looked at, to 0.36 eV, ε₁ is negative for one polarisation and positive for another. But to count as hyperbolic it has to be larger in size than ε₂ in both, and no such range is 0.05 eV wide. Within that stretch it comes nearest at 0.32 eV, where ε is 39 + 219i across c and −23 + 129i along c."]}, "run_times": {"this_property": ["r²SCAN single point with independent-particle optics (8 atoms, 441 k-points, 105 bands, k·p interpolation between the k-points): 86 s on 4 vCPUs (Intel Xeon)."]}}